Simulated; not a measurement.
{"formula": "Ca2ZrSnO6", "space_group": "R3", "property": "lattice thermal conductivity", "of": {"temperature_K": 300}, "method": {"name": "the phonons' Boltzmann equation with three-phonon, four-phonon and isotope scattering, and wave-like tunnelling between branches, on forces from r²SCAN", "program": "The DFT code, phono3py 4.13 and FourPhonon 1.3, with our own scripts for the force constants", "known_error": "In our test of r²SCAN near 300 K on 44 crystals that are bonded in three dimensions, it lay typically 13% above single crystals' measured values and 50% above polycrystals', and one in ten was off by a factor of 2."}, "notes": ["The crystal is taken as perfectly ordered, and any mixing of its elements on one kind of site, as in a solid solution, would usually lower the conductivity, and greatly if their masses differ widely.", "The conductivity is a mean over directions, for the perfect lattice as it is at 0 K, whether or not that survives to this temperature.", "The force constants were fitted to the forces in 142 randomly displaced supercells, with Born charges found by perturbation theory with r²SCAN.", "The strongest bonds set the cubic forces' share, which says little of a loosely held atom.", "The carriers' medians are weighted by the heat that each mode carries, and that of the free path needn't be the product of the other two. These medians follow whichever modes still carry the heat, so more scattering can raise them.", "Branches are counted from the lowest at each wavevector.", "The phonons' mesh has 729 wavevectors, and a listed mode's share of the heat is that of all its equivalent wavevectors together. The modes nearest Γ also stand for the longer waves that the mesh misses, so their shares, and those of the lowest frequencies, depend on the mesh.", "Tunnelling between branches is in the conductivity, and is left out of the shares of the heat and of the medians.", "An element's sites are numbered in the order in which the structure lists them.", "Wavevectors q are in the reciprocal axes of the conventional cell.", "The values leave out spin–orbit coupling.", "The remaining notes are on the crystal's structure and ground state.", "The gap in r²SCAN is typically 20 to 30% too narrow, by our tests."], "structure": {"cell": {"a": 5.631, "c": 14.148}, "sites": [["Ca", "3a", 0, 0, 0], ["Ca", "3a", 0, 0, 0.4991], ["Zr", "3a", 0, 0, 0.2274], ["Sn", "3a", 0, 0, 0.7259], ["O", "9b", 0.0771, 0.344, 0.799], ["O", "9b", 0.0805, 0.732, 0.3002]], "relaxed_in": "r²SCAN", "starting_structure": "a calculated one from the Alexandria database"}, "values": {"conductivity_W_per_m_K": 7.7, "conductivity_by_axis_W_per_m_K": {"a": 7.9, "b": 7.9, "c": 7.2}, "isotopically_pure_conductivity_W_per_m_K": 7.7, "conductivity_in_100_nm_grains_W_per_m_K": 4.9, "conductivity_by_axis_within_one_100_nm_grain_W_per_m_K": {"a": 5.0, "b": 5.0, "c": 4.6}, "frequency_below_which_heat_is_carried_in_100_nm_grains_cm-1": {"50%": 98, "90%": 264}, "percent_of_heat_by_the_lowest_three_branches_in_100_nm_grains": 69, "lattice_thermal_diffusivity_mm2_per_s": 3.0, "isochoric_heat_capacity_MJ_per_m3_K": 2.54, "heat_carriers": {"median_free_path_nm": 49, "median_speed_km_per_s": 3.6, "median_lifetime_ps": 10, "percent_of_heat_capacity_that_carries_half_the_heat": 0.6}, "frequency_below_which_heat_is_carried_cm-1": {"50%": 75, "90%": 212}, "percent_of_heat_by_frequency_cm-1": {"0 to 50": 24, "50 to 100": 45, "100 to 150": 15, "150 to 200": 6, "200 to 250": 4, "250 to 300": 3, "over 300": 4}, "percent_of_heat_by_branch": {"1": 28, "2": 24, "3": 28, "4": 2, "5": 2, "6": 2, "7 to 30": 14}, "modes_that_carry_the_most_heat": [{"branch": 3, "at": "q = (1/9, 0, 0)", "equivalent_wavevectors": 6, "frequency_cm-1": 59, "speed_km_per_s": 7.6, "lifetime_ps": 27, "percent_of_heat": 9.5}, {"branch": 1, "at": "q = (1/9, 0, 0)", "equivalent_wavevectors": 6, "frequency_cm-1": 31, "speed_km_per_s": 4.0, "lifetime_ps": 64, "percent_of_heat": 6.4}, {"branch": 2, "at": "q = (1/9, 0, 0)", "equivalent_wavevectors": 6, "frequency_cm-1": 32, "speed_km_per_s": 4.1, "lifetime_ps": 37, "percent_of_heat": 4.0}, {"branch": 3, "at": "q = (0, 0, 1/3)", "equivalent_wavevectors": 2, "frequency_cm-1": 52, "speed_km_per_s": 6.4, "lifetime_ps": 36, "percent_of_heat": 3.6}, {"branch": 1, "at": "q = (1/9, 0, 1/3)", "equivalent_wavevectors": 6, "frequency_cm-1": 42, "speed_km_per_s": 3.7, "lifetime_ps": 41, "percent_of_heat": 3.1}, {"branch": 3, "at": "q = (0, 1/9, 1/3)", "equivalent_wavevectors": 6, "frequency_cm-1": 79, "speed_km_per_s": 6.9, "lifetime_ps": 11, "percent_of_heat": 2.9}, {"branch": 1, "at": "q = (0, 1/9, 1/3)", "equivalent_wavevectors": 6, "frequency_cm-1": 41, "speed_km_per_s": 3.5, "lifetime_ps": 33, "percent_of_heat": 2.3}, {"branch": 2, "at": "q = (0, 1/9, 1/3)", "equivalent_wavevectors": 6, "frequency_cm-1": 44, "speed_km_per_s": 3.8, "lifetime_ps": 27, "percent_of_heat": 2.3}], "heat_capacity_weighted_anharmonic_linewidth_percent_of_frequency": 2.1, "cubic_forces_at_classical_thermal_displacements_percent_of_harmonic": 15, "four_phonon_percent_of_heat_carrying_phonons_scattering": 5, "tunnelling_percent_of_conductivity": 6}, "ground_state": {"method": "r²SCAN", "program": "dft", "energy_above_hull_meV_per_atom": 21, "magnetic_order": "none"}, "notes_on_the_results": {"notes": ["The conductivity would be 5% higher without four-phonon scattering, and unchanged in the relaxation-time approximation.", "Our own correction for the longest sound waves, which phono3py's mesh samples poorly, gives 16% of the conductivity.", "The grains' walls are taken to scatter every phonon. The conductivity in grains includes 0.47 W/(m K) of tunnelling, which was calculated again with the walls' scattering added to the modes' widths. The values by axis within one grain include tunnelling.", "Tunnelling isn't calculated again for the mean values without four-phonon scattering and with one isotope of each element, but is held at 0.47 W/(m K).", "By the fitted force constants, the lowest optical mode at Γ is 168 cm⁻¹, moving the atoms mostly along c, with 84% of its kinetic energy on Ca (53% on Ca1 and 32% on Ca2); and the lowest mode of the waves that double the cell, at q = (0, 1/2, 1), is 95 cm⁻¹, with 27% of its kinetic energy on Sn, 26% on O (13% on O1 and 13% on O2), 25% on Ca (15% on Ca1) and 22% on Zr. A mode can be low because its atoms are heavy, so these shares needn't show which atom is held most loosely.", "A separate calculation of its harmonic spectrum, by frozen waves, found no imaginary mode at its own wavevectors.", "The remaining notes are on the crystal's structure and ground state.", "The crystal lies 21 meV per atom above another structure of this formula, one from our own calculations in space group P2_1/c."]}, "run_times": {"this_property": ["Drawing of randomly displaced supercells: 1 s on 4 vCPUs (AMD EPYC).", "r²SCAN single point, 108 runs: from 10 s (30 atoms, 9 k-points) to 31 s (50 atoms, 2×2×2 k-mesh) on 4 vCPUs (AMD EPYC), summing to 34 min.", "r²SCAN single point, 38 runs (50 atoms): from 7 s (12 k-points) to 11 s (9 k-points) on 16 vCPUs, summing to 5.7 min.", "r²SCAN DFPT permittivity and Born charges with their ground state (10 atoms, 4×4×4 k-mesh, further k-points of its own for the field's response): 11 s on 16 vCPUs (AMD EPYC).", "phono3py and FourPhonon, phonon Boltzmann transport with three-phonon scattering and randomly sampled four-phonon processes, after a fit of force constants to given forces (10 atoms, 729 three-phonon q-points): 7.5 min on 16 vCPUs (AMD EPYC).", "Together these used 5.8 vCPU-hours."]}}